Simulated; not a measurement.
{"formula": "GaAl3Sb4", "space_group": "P-43m", "property": "Raman spectrum", "method": {"name": "harmonic modes at Γ, from force constants by displacements in r²SCAN+rVV10, and Born charges and Raman tensors by perturbation theory in r²SCAN, with Placzek's formula for a powder's areas at 532 nm and 300 K, off resonance", "program": "The DFT code, with our own scripts for the modes, their symmetries and their areas", "known_error": "In our tests on 40 insulators, half of 110 measured Raman lines were met within 1.4%, and nine in ten within 7%; the line of largest area was the one that is measured strongest in 8 of 10 crystals (whose spectra we took from memory), and no efficiency was set against a measured one."}, "notes": ["Strongest means of largest area. Widths aren't calculated, and a narrow line may stand taller.", "Only a few kinds of bond are examined in naming a mode's motion, so it may also stretch others.", "Polar modes are given at their transverse frequencies, with only the Raman area that is scattered within about 15 cm⁻¹ of those. Their longitudinal and oblique waves scatter at other frequencies, and are left out of the lines, the total and the shares.", "The values leave out spin–orbit coupling.", "The remaining notes are on the crystal's structure and ground state.", "Without spin–orbit coupling, a narrow gap in r²SCAN+rVV10 of a compound of Sb, Te, Hg or Tl can be too wide as well as too narrow.", "With spin–orbit coupling a gap in r²SCAN+rVV10 is usually too narrow, so it needn't be nearer the real one than the gap without."], "caution": "Some of these results are doubtful; see the notes after them.", "structure": {"cell": {"a": 6.146}, "sites": [["Ga", "1a", 0, 0, 0], ["Al", "3c", 0, 0.5, 0.5], ["Sb", "4e", 0.2494, 0.2494, 0.2494]], "relaxed_in": "r²SCAN+rVV10", "starting_structure": "an ordered model of a disordered alloy, made by putting other elements into a structure from the Materials Project or the Crystallography Open Database and relaxing it with the learned potential PET-OMat"}, "values": {"lines_allowed_by_symmetry": 6, "strongest_line_cm-1": 207, "strongest_line_percent_of_area": 32, "strongest_line_efficiency_1e-9_per_cm_per_sr": 2100, "total_efficiency_1e-9_per_cm_per_sr": 6600, "lines": [{"frequency_cm-1": 62, "symmetry": "T2", "area_percent_of_strongest": 41, "kinetic_energy_and_motion": "Sb 70%, Ga 20%"}, {"frequency_cm-1": 154, "symmetry": "A1", "area_percent_of_strongest": 36, "kinetic_energy_and_motion": "Sb 100%"}, {"frequency_cm-1": 159, "symmetry": "E", "area_percent_of_strongest": "<1", "kinetic_energy_and_motion": "Sb 100%"}, {"frequency_cm-1": 207, "symmetry": "T2", "area_percent_of_strongest": 100, "kinetic_energy_and_motion": "Ga 67%, Sb 33%; stretches Ga–Sb"}, {"frequency_cm-1": 313, "symmetry": "T2", "area_percent_of_strongest": 90, "kinetic_energy_and_motion": "Al 82%, Sb 17%; stretches Al–Sb"}, {"frequency_cm-1": 336, "symmetry": "T2", "area_percent_of_strongest": 48, "kinetic_energy_and_motion": "Al 96%; stretches Al–Sb"}], "optical_modes_by_where_symmetry_allows_them": {"Raman": "A1 + E", "Raman and infrared": "4T2", "neither Raman nor infrared": "2T1"}, "mean_electronic_permittivity": 11.19}, "ground_state": {"method": "r²SCAN+rVV10", "program": "dft", "energy_above_hull_meV_per_atom": 2, "magnetic_order": "none"}, "notes_on_the_results": {"notes": ["The line at 313 cm⁻¹ is 90% as strong as the strongest, so a small error could make them change places.", "With a least direct gap of only 0.98 eV in r²SCAN+rVV10, the Raman strengths are rough, and in our test a gap of 1.2 eV gave ZnO the wrong strongest line. They grow fast as a gap narrows, so any error in the gap shows in them, and a laser of 2.33 eV that is near the real gap, or above it, gives other strengths, by resonance.", "A separate calculation of its harmonic spectrum, by frozen waves, found no imaginary mode at its own wavevectors."]}, "run_times": {"this_property": ["r²SCAN+rVV10 finite-difference Γ-point phonons with their ground state (8 atoms, 5×5×5 k-mesh): 16 s on 16 vCPUs (AMD EPYC).", "r²SCAN DFPT permittivity and Born charges with their ground state (8 atoms, 5×5×5 k-mesh, 7×7×7 k-mesh for the density and further k-points of its own for the field's response): 25 s on 16 vCPUs (AMD EPYC).", "r²SCAN DFPT Raman tensors and χ⁽²⁾ with their ground state (8 atoms, 4×4×4 k-mesh, 10×10×10 k-mesh for the density and further k-points of its own for the field's response): 2.2 min on 16 vCPUs (AMD EPYC).", "Together these used 47 vCPU-minutes."]}}